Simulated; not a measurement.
{"fragment": "MoH2Cp2", "formula": "MoC10H12", "covered_by": "(Cp)*, 5 in the cell, or 3.0 a nm²", "abbreviations": {"Cp": "cyclopentadienyl, C5H5"}, "face": "tetragonal MoSi₂(112)", "about": "Part of a network of reactions for the thermal atomic layer deposition of MoSi2 on itself. The slab was cut from the crystal at rev-vdW-DF2's lattice (a = 3.215, c = 7.867 Å), and is 8.3 Å thick, with its lowest 57% of atoms held and Si outermost. In rev-vdW-DF2 it had the lowest surface energy of 19 endings of 9 low-index faces that aren't polar, each in its smallest cell, at chemical potentials midway between those of the film's equilibria with its two neighbouring solids. In rev-vdW-DF2's tests of this slab with Cl, CO and an adatom, a finer k-mesh than the energies' moved an energy of adsorption by up to 0.02 eV (1.8%), a wider cell (where the site was the same) by 0.03 eV (2.3%), and more held layers by 0.09 eV (7.4%), where the percentages are of those energies' mean size. Its outer atoms shift off their symmetric places, in patterns that lie within 0.02 eV a cell of one another. The film is taken to be this form of the crystal, though it may grow in another, or be amorphous.", "method": "Plane-wave PAW DFT in our DFT code. rev-vdW-DF2 made the structures and vibrations, from starts that learned potentials proposed, and r²SCAN+rVV10, optB88-vdW and RPBE are single points on those structures. optB88-vdW is close kin to rev-vdW-DF2, so their agreement shows little. RPBE has no dispersion, so it binds large fragments too weakly, to the slab and to each other. A star marks what is adsorbed. Energies are electronic, with no zero-point energy unless they say so. PET-MAD ran with D3 dispersion. The slab is Mo32Si80, with its lowest 64 atoms held, in a cell of 1.65 nm² by 32.5 Å, with a dipole correction. Its k-mesh is 2×2 shifted for structures and 2×2 shifted for energies, which are extrapolated from a Gaussian smearing of 0.2 eV. Each energy had a search for lower electronic states. rev-vdW-DF2's also tested for a magnet, and the other methods have spin only where it found one. In a bond or a structure the slab's atoms are marked (s) and the layer's (l), and z is from the slab's highest atom under the layer alone. Atoms count as bonded within 1.22 times the sum of their covalent radii plus 0.1 Å, and hollows of different stacking aren't told apart. Wavenumbers are with the slab held still, so by the reduced mass the stretch of a bond to one of its atoms is too low, by up to about half where that atom is much the lighter. The layer is held still too, so the stretch of a heavy atom's bond to one of its light atoms can be several times too low. The layer's copies are spectators, and whatever the equation names is added to them. Every structure has that same count, which stay whole on the slab but are arranged anew, and its energy is taken against the layer alone, as its own search arranged it, which needn't be the lowest way. What is added can squeeze the spectators into the rest of a small cell, which can cost more than on a wide face at this coverage. Only a metal atom that is added, bare or in a complex, may bond to spectators, and not if one of its ligands is their like. Any other bond to one counts as another species, and so as another step. Whether such a layer would form, or last at a process's temperature, isn't tested here.", "the_layer_alone_in_rev-vdW-DF2": {"copies_by_their_bonds": {"C to 1 Si": 5}}, "known_errors": ["Against 9 binding energies of H, O and small molecules on Ru, Rh and Ir, derived from measurements, the mean absolute error was 0.33 eV (29% of the mean size) in rev-vdW-DF2, 0.49 (43%) in r²SCAN+rVV10, 0.33 (29%) in optB88-vdW and 0.29 (25%) in RPBE. In rev-vdW-DF2, all of them were too strong. RPBE's error is mostly that of NH₃ and two alkanes, which it binds too weakly or not at all. In rev-vdW-DF2, 7 differences between them of over 0.2 eV (0.61 on average) were 25% off, and 100% had the right sign. So rev-vdW-DF2 missed our pass mark (0.2 eV and 25%, with differences under 50% off and 85% right in sign). Trends between faces are barely tested. No measured case had a halogen, a precursor or a large ligand, or was on Mo or a compound.", "In all 26 whole reactions that were checked against tabulated enthalpies (of metal halides, carbonyls and RuO₄), all four methods put the way from the gaseous precursor to the film too far uphill, by a mean 1.6 to 1.9 eV a molecule (47% to 57% of the mean size). Their spread doesn't show this error, and how it's shared among the steps is unknown.", "That check is of clean faces. Among spectators only two values were checked, water's binding among O on Ru and CO's barrier to burning among O on Rh (with 0.44 of a layer, against the measured 0.5), and the mean absolute error was 0.18 eV (20% of the mean size) in rev-vdW-DF2, 0.33 (37%) in r²SCAN+rVV10, 0.18 (21%) in optB88-vdW and 0.27 (30%) in RPBE. These are too few for a pass.", "A lower arrangement may exist. A fragment that is no step's reactant has seldom had such a start.", "Of 161 random states and tops on covered faces, a search twice as long from another seed found one lower by over 0.1 eV for 29 (18%), by 1.12 eV at most, and only a higher one for 25. It found one for 1 of the 2 that had none.", "In 14 random cases with no spin in the narrower cells, VASP's r²SCAN+rVV10 gave the saddles' heights over their two ends within 0.008 eV of this program's on average (1.0% of their mean size), and 0.04 eV at worst."], "search": "The learned potential PET-MAD relaxed 56 starts, and then 32 changes to the lowest. The starts brought the free molecule down onto the layer or into a hole in it, or took its poses from the clean face, so a lower form may lie behind a barrier. Another learned potential relaxed the lowest again. DFT relaxed 6 of the proposed structures.", "reaction": "MoH2Cp2(g) → MoH2Cp2*", "its_energy_eV": {"covered": {"rev-vdW-DF2": -0.9, "r²SCAN+rVV10": -1.09, "optB88-vdW": -1.17, "RPBE": 1.31, "range": "2.48 eV, 222% of their mean size (0.27 eV without RPBE)", "signs": "differ, but only by RPBE's"}, "clean": {"rev-vdW-DF2": -1.34, "r²SCAN+rVV10": -1.46, "optB88-vdW": -1.41, "RPBE": -0.1}}, "rise_from_the_clean_face_eV": {"rev-vdW-DF2": 0.44, "r²SCAN+rVV10": 0.37, "optB88-vdW": 0.23, "RPBE": 1.41, "range": "1.18 eV, 193% of their mean size (0.21 eV without RPBE)", "signs": "agree"}, "entrance": "PET-MAD pressed the molecule through the layer onto the slab and lifted it off in several ways, and DFT relaxed only the highest point of the lowest one or two, with the height of its centre held and springs that keep its bonds from stretching far, which can raise it. A point whose layer then moved by over 0.8 Å is passed over, so the easiest way in may be lower. It lay 5.8 Å from the slab, and at -0.24 eV against the free molecule in rev-vdW-DF2. So no clear barrier over the gas was seen, but the potential may hide one further in. The layer moved by up to 0.5 Å in that relaxation, so a point further in may lie higher.", "in_rev-vdW-DF2": {"bonded": "H to 1 Si", "bonded_on_the_clean_face": "Mo to 1 Si; H to 1 Si", "bonds_to_the_slab_Å": {"H22–Si(s)": [1.8]}, "own_bonds_Å": {"Mo1–C2": 2.29, "Mo1–C4": 2.33, "C2–C4": 1.42, "Mo1–C6": 2.31, "C4–C6": 1.42, "Mo1–C8": 2.3, "C6–C8": 1.43, "Mo1–C10": 2.26, "C2–C10": 1.44, "C8–C10": 1.43, "Mo1–C12": 2.27, "Mo1–C14": 2.25, "C12–C14": 1.44, "Mo1–C16": 2.3, "C14–C16": 1.43, "Mo1–C18": 2.33, "C16–C18": 1.43, "Mo1–C20": 2.32, "C12–C20": 1.43, "C18–C20": 1.42, "Mo1–H22": 1.82, "Mo1–H23": 1.69}, "bader_charge_e": 0.05, "bader_charges_e": {"Mo1": 1.28, "C2": -0.13, "C4": -0.1, "C6": -0.13, "C8": -0.14, "C10": -0.14, "C12": -0.14, "C14": -0.14, "C16": -0.14, "C18": -0.11, "C20": -0.11}, "work_function_eV": {"the_layer_alone": 4.54, "with_it": 3.81}, "wavenumbers_cm-1": "49 55 71 85 91 110 129 157 174 321 327 334 368 411 432 583 589 594 595 625 687 736 759 784 802 805 814 824 829 831 832 854 864 892 896 919 942 990 995 999 1003 1040 1048 1051 1055 1106 1107 1237 1241 1338 1349 1356 1361 1400 1402 1408 1411 1419 1863 3094 3111 3115 3132 3144 3149 3151 3160 3162 3169", "to_the_nearest_spectators_Å": ["H9–C(l) 2.39", "H17–C(l) 2.40", "H5–H(l) 2.54"], "structure_Å": "Mo1 0.00 0.00 3.29; C2 1.64 -1.09 4.46; H3 1.49 -2.02 5.00; C4 2.12 -0.96 3.12; H5 2.34 -1.78 2.44; C6 2.23 0.42 2.83; H7 2.50 0.84 1.86; C8 1.84 1.18 3.98; H9 1.87 2.26 4.07; C10 1.47 0.24 4.98; H11 1.16 0.48 6.00; C12 -1.73 -1.02 4.34; H13 -1.64 -1.97 4.86; C14 -1.52 0.28 4.92; H15 -1.24 0.48 5.95; C16 -1.80 1.28 3.92; H17 -1.79 2.35 4.06; C18 -2.19 0.58 2.75; H19 -2.44 1.02 1.78; C20 -2.15 -0.82 2.99; H21 -2.38 -1.60 2.27; H22 0.01 0.93 1.73; H23 -0.01 -1.34 2.25; Si(s) -0.17 0.63 -0.04; C(l) 1.42 3.98 2.46; C(l) -2.45 4.22 2.70; H(l) 4.43 -2.85 3.39"}, "notes": ["MoH2Cp2* is bound differently on the clean face (Mo to 1 Si; H to 1 Si), so the two faces' values are of unlike states."], "doubts": ["Some of these results are doubtful; see the notes after them."], "notes_on_the_results": {"doubts": ["In rev-vdW-DF2 1 of 4 starts of MoH2Cp2* on the clean face didn't stay as they were. The lowest of those became MoHCp2* + H*, 0.60 eV below the given state, which may be short-lived."]}, "run_times": ["a search for a fragment's layers with the learned potential PET-MAD (212 atoms): 7,600 s on 16 vCPUs (AMD EPYC).", "anneals by molecular dynamics, and relaxations with a learned potential, and not DFT (162 atoms): 131 s on one shared H100.", "relaxations with a learned potential, and not DFT, 2 runs (162 to 185 atoms): 3 s each on one shared H100.", "rev-vdW-DF2 relaxation of a slab in our DFT code, 11 runs (162 to 185 atoms): 336 to 1,020 s each on 16 vCPUs (AMD EPYC, Intel Xeon).", "rev-vdW-DF2 single point on a slab in our DFT code, with a search for lower electronic states, 5 runs (162 to 185 atoms): 45 to 1,001 s each on 16 vCPUs (AMD EPYC, Intel Xeon).", "a search for a fragment's poses with the learned potential PET-MAD (135 atoms): 1,533 s on 16 vCPUs (AMD EPYC).", "a search for a fragment's poses among spectators with the learned potential PET-MAD (185 atoms): 2,277 s on 16 vCPUs (AMD EPYC).", "r²SCAN+rVV10 single point on a slab in our DFT code, with a search for lower electronic states, 3 runs (162 to 185 atoms): 146 to 323 s each on 16 vCPUs (AMD EPYC, Intel Xeon).", "optB88-vdW single point on a slab in our DFT code, with a search for lower electronic states, 3 runs (162 to 185 atoms): 52 to 85 s each on 16 vCPUs (AMD EPYC).", "RPBE single point on a slab in our DFT code, with a search for lower electronic states, 3 runs (162 to 185 atoms): 41 to 85 s each on 16 vCPUs (AMD EPYC, Intel Xeon).", "rev-vdW-DF2 force constants of an adsorbate by finite differences in our DFT code, 4 runs (185 atoms): 874 to 2,612 s each on 16 vCPUs (AMD EPYC, Intel Xeon).", "rev-vdW-DF2 relaxation with a molecule's height held in our DFT code, with the learned potential PET-MAD choosing the steps, 2 runs (185 atoms): 308 to 729 s each on 16 vCPUs (AMD EPYC, Intel Xeon)."]}